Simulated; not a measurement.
{"formula": "GeTe", "space_group": "R3m", "property": "the elastic constants, and the bulk, shear and Young's moduli", "method": {"name": "small strains, starting from the crystal as relaxed in BLYP", "program": "our DFT code", "run_in": "BLYP", "as_run": ["Our DFT code strained the relaxed crystal, in BLYP."], "by_quantity": ["bulk modulus: BLYP, Hill's mean"], "in_general": "The cell is strained slightly along each independent direction, its atoms are relaxed, and the elastic constants are read from the stresses, in the ground state's own method and magnetic order. The moduli are Hill's means for a dense polycrystal at 0 K. They say how a perfect crystal gives at first, and nothing of when it yields or breaks. Our DFT code, VASP or ABINIT gives the forces and stresses, and our own scripts fit the constants to them. Outside our DFT code they also relax the atoms, and they correct VASP's stress for its cutoff."}, "notes": ["Our DFT code strained the relaxed crystal, in BLYP."], "caution": "Some of these results are doubtful; see the notes after them.", "values": {"bulk_modulus_in_GPa": 13, "shear_modulus_in_GPa": 8, "Young's_modulus_in_GPa": 20}, "structure": {"cell": {"a": 4.285, "c": 12.873}, "sites": [["Ge", "3a", 0, 0, 0], ["Te", "3a", 0, 0, 0.4461]], "relaxed_in": "BLYP", "starting_structure": "a calculated one from the Materials Project"}, "notes_on_the_results": {"notes": ["Elastic constants in GPa (atoms relaxed under strains of about 1%, x along a and y in the plane of a and b): C₁₁ = 53.2, C₁₂ = 15.7, C₁₃ = 10.1, C₃₃ = 6.3, C₄₄ = 6.0, C₁₄ = −4.6.", "A polycrystal, by Hill's mean: bulk modulus 13.1 GPa, shear modulus 8.0 GPa, Young's modulus 19.9 GPa, Poisson's ratio 0.25. The crystal is so anisotropic that the mean is only a rough guide, since Reuss's and Voigt's bounds put the bulk modulus between 5.6 and 20.5 GPa and the shear modulus between 4.7 and 11.3 GPa."], "on_the_method": {"caveats": ["Its layers, chains or molecules are all but unbound in this functional, so its volume probably depends on where the relaxation stopped."]}}, "run_times": {"this_calculation": ["Our DFT code, BLYP relaxation in a fixed cell for the elastic constants, 4 runs (2 atoms, 800 k-points): from 15 s to 25 s (both of those: 4 steps) on 4 vCPUs, summing to 85 s."]}}